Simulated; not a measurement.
{"formula": "Y2RhSbO7", "space_group": "Imma", "property": "Seebeck coefficient against doping and temperature", "of": {"carriers": "electrons"}, "method": {"name": "Boltzmann equation at a constant relaxation time, on HSE06's bands with spin–orbit coupling, as our own script fitted them to its levels and r²SCAN's", "program": "The DFT code and BoltzTraP2 26.3.1", "known_error": "In our only tests with gaps over 1 eV in r²SCAN, on three oxides and TiCoSb, whose gaps reach 2.2 eV, it fell short of all 14 measured coefficients, typically by a third."}, "notes": ["BoltzTraP2 interpolated the bands from 111 k-points that symmetry leaves distinct, and misses further points near the edges by about 1 meV.", "Each mass is that of one parabolic band with as many electrons and the same conductivity or Seebeck coefficient.", "The values without an axis are for grains of all orientations side by side.", "While one sign of carrier conducts, the coefficient depends on how the relaxation time changes with energy, and not on its length. The second set of values has scattering in proportion to the density of states, which in doped crystals missed measurements by more, nearly always falling short, and sometimes had the wrong sign.", "Doping only moves the Fermi level in the static crystal's bands, which is crude at 10²¹ per cm³. Phonon drag and polarons are left out, and whether the crystal can be so doped or so heated isn't calculated.", "The remaining notes are on the crystal's structure and ground state.", "In our tests on compounds of Rh, Ir, Pd, Pt or Au with oxygen or a halogen, the gap in r²SCAN was typically 30 to 50% narrower than HSE06's, which may itself be too wide."], "caution": "Some of these results are doubtful; see the notes after them.", "structure": {"cell": {"a": 7.197, "b": 7.319, "c": 10.195}, "sites": [["Y", "4a", 0, 0, 0], ["Y", "4c", 0.25, 0.25, 0.25], ["Rh", "4d", 0.25, 0.25, 0.75], ["Sb", "4b", 0, 0, 0.5], ["O", "4e", 0, 0.25, 0.1286], ["O", "4e", 0, 0.25, 0.4232], ["O", "4e", 0, 0.25, 0.8486], ["O", "16j", 0.2056, 0.0332, 0.6261]], "relaxed_in": "r²SCAN", "starting_structure": "a guess, made by putting other elements into another crystal's structure, and relaxing or resizing it with learned potentials"}, "values": {"net_doping_per_cm3": [1e+18, 1e+19, 1e+20, 1e+21], "seebeck_coefficient_microvolt_per_K": {"300 K": [-446, -252, -97, -43], "600 K": [-547, -351, -172, -75], "900 K": [-620, -422, -236, -104]}, "seebeck_coefficient_with_scattering_by_density_of_states_microvolt_per_K": {"300 K": [-392, -201, -61, 59], "600 K": [-483, -287, -109, 36], "900 K": [-540, -343, -154, 6]}, "seebeck_coefficient_by_axis_microvolt_per_K": {"a": {"300 K": [-443, -250, -96, -63], "600 K": [-553, -358, -184, -92], "900 K": [-634, -438, -253, -112]}, "b": {"300 K": [-446, -252, -95, -19], "600 K": [-539, -343, -161, -56], "900 K": [-605, -408, -220, -92]}, "c": {"300 K": [-448, -254, -100, -48], "600 K": [-552, -356, -178, -79], "900 K": [-626, -429, -243, -107]}}, "conductivity_over_relaxation_time_1e18_per_ohm_m_s": {"300 K": [0.04, 0.4, 3.7, 21], "600 K": [0.036, 0.36, 3.4, 19], "900 K": [0.029, 0.29, 2.7, 17]}, "conductivity_over_relaxation_time_by_axis_1e18_per_ohm_m_s": {"a": {"300 K": [0.025, 0.25, 2.2, 17], "600 K": [0.023, 0.22, 2.1, 15], "900 K": [0.019, 0.19, 1.8, 13]}, "b": {"300 K": [0.053, 0.52, 4.8, 20], "600 K": [0.046, 0.46, 4.2, 18], "900 K": [0.035, 0.35, 3.2, 17]}, "c": {"300 K": [0.044, 0.43, 4.1, 26], "600 K": [0.04, 0.4, 3.8, 23], "900 K": [0.033, 0.33, 3.1, 21]}}, "fermi_level_above_the_conduction_band_bottom_eV": {"300 K": [-0.07, 0.0, 0.1, 0.32], "600 K": [-0.2, -0.08, 0.07, 0.3], "900 K": [-0.36, -0.18, 0.01, 0.26]}, "conductivity_mass_in_electron_masses": {"300 K": [0.7, 0.7, 0.76, 1.4], "600 K": [0.78, 0.78, 0.84, 1.5], "900 K": [0.97, 0.98, 1.0, 1.7]}, "seebeck_mass_in_electron_masses": {"300 K": [0.69, 0.69, 0.75, 1.5], "600 K": [0.76, 0.76, 0.81, 1.3], "900 K": [0.89, 0.89, 0.94, 1.2]}, "highest_power_factor_over_relaxation_time_1e10_W_per_m_K2_s": {"300 K": 3.9, "600 K": 11, "900 K": 19}, "doping_at_that_power_factor_per_cm3": {"300 K": 1e+21, "600 K": 8e+20, "900 K": 5e+20}, "seebeck_coefficient_at_that_power_factor_microvolt_per_K": {"300 K": -43, "600 K": -81, "900 K": -135}, "with_a_coefficient_of_at_least_100_microvolt_per_K": {"highest_power_factor_over_relaxation_time_1e10_W_per_m_K2_s": {"300 K": 3.6, "600 K": 11}, "doping_at_that_power_factor_per_cm3": {"300 K": 7e+19, "600 K": 4e+20}, "seebeck_coefficient_at_that_power_factor_microvolt_per_K": {"300 K": -117, "600 K": -100}}, "gap_of_these_bands_eV": 2.75}, "ground_state": {"method": "r²SCAN", "program": "dft", "energy_above_hull_meV_per_atom": 0, "magnetic_order": "none"}, "notes_on_the_results": {"notes": ["The bands are r²SCAN's, corrected by a fit to HSE06's own levels at 36 k-points. Near the edges the fit misses a point that is left out of it by about 8 meV, on average.", "The bands have a gap of 2.75 eV, against a gap of 1.36 eV in r²SCAN with spin–orbit coupling.", "Within 0.3 eV of their bottom, the conduction bands have minima at Γ (one valley) and at the zone-boundary point k = (0, 0.5, 0.5) (2 valleys, 0.29 eV higher). Here k is in the reciprocal axes of the conventional cell. Valleys with a barrier of under 15 meV between them count as one.", "The highest power factor is sought among the dopings of 10¹⁷ to 10²¹ per cm³ that give the coefficient the carriers' own sign, and leave the Fermi level within 0.5 eV of the gap. At 300 K it is still rising at one of those limits. At 300 and 600 K its coefficient is under 100 μV/K in size, so the carriers' own conduction of heat would leave a poor thermoelectric."]}, "run_times": {"this_property": ["r²SCAN+SOC single point with band energies, 6 runs (22 atoms, 48 k-points): from 14 s (bands at 6 k-points) to 46 s (bands at 57 k-points) on 16 vCPUs (AMD EPYC), summing to 2.7 min.", "Gaussian-process model of a hybrid's correction to the bands, 3 runs: 1 s each on 4 vCPUs (Intel Xeon), summing to 3 s.", "HSE06+SOC single point with band energies, 4 runs (22 atoms, 16 k-points, light settings): from 41 s to 58 s (both of those: bands at 6 k-points) on 32 vCPUs (AMD EPYC), summing to 3.4 min.", "BoltzTraP2, band interpolation and Boltzmann transport (22 atoms, 10 bands, 111 irreducible k-points): 5 s on 4 vCPUs (AMD EPYC).", "BoltzTraP2, band interpolation and search for valleys (22 atoms, 10 bands, 111 irreducible k-points): 3 s on 4 vCPUs (AMD EPYC).", "Together these used 2.6 vCPU-hours."]}}